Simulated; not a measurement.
{"material": "amorphous Ti₆₈Zr₃₂ oxide", "nominal_atomic_percent": {"O": 66.67, "Ti": 22.67, "Zr": 10.67}, "how_its_cells_were_made": "The learned potential PET-MAD-S 1.6 cooled 6 melts of about 102 atoms (starting temperature 3400 to 4100 K) at 74 to 90 K/ps, with its pressure corrected to DFT's, to 45% of their starting temperature, and then to 300 K in a few ps. VASP, in r²SCAN+rVV10 without spin, then relaxed each glass's atoms and volume at 0 K. Springs kept the hot anions from pairing. So fast a quench leaves more disorder than a real glass has, and the composition may really crystallise or unmix.", "cell": "Number 6 of 6. One cell's values scatter about the glass's.", "atoms_in_the_cell": {"O": 68, "Ti": 23, "Zr": 11}, "structure": {"method": "A learned potential's quench, last relaxed in r²SCAN+rVV10 by our DFT code.", "cubic_cell_side_angstrom": 10.499, "positions_angstrom": {"O": [[0.71, 8.5, 4.43], [6.63, 9.43, 5.69], [0.73, 7.25, 7.35], [9.81, 2.97, 2.43], [4.83, 8.11, 3.99], [10.18, 5.25, 1.52], [7.43, 1.59, 6.69], [3.84, 2.24, 9.89], [0.23, 5.8, 4.24], [9.19, 7.33, 5.77], [3.84, 4.33, 0.68], [5.02, 1.08, 1.38], [8.61, 0.36, 9.32], [4.52, 3.5, 7.45], [9.62, 10.11, 5.28], [0.78, 5.77, 9.94], [7.88, 3.48, 8.35], [8.33, 0.5, 2.96], [6.06, 9.66, 2.62], [10.16, 2.04, 7.4], [5.34, 5.62, 2.83], [9.0, 3.94, 10.34], [4.45, 10.23, 8.57], [0.17, 7.69, 2.13], [2.49, 5.5, 7.71], [1.22, 9.93, 6.58], [8.88, 8.87, 7.7], [6.93, 6.74, 4.8], [2.97, 8.41, 8.32], [3.52, 9.49, 0.35], [3.7, 9.1, 5.96], [0.61, 0.74, 3.48], [6.21, 1.75, 8.83], [1.69, 0.19, 9.07], [1.23, 3.19, 4.52], [5.5, 5.28, 8.8], [5.19, 7.07, 6.93], [2.18, 1.61, 7.02], [8.72, 8.47, 0.53], [8.02, 6.12, 2.45], [2.87, 7.92, 2.35], [8.33, 8.37, 3.48], [6.26, 9.8, 10.29], [10.3, 4.64, 6.72], [1.64, 3.53, 9.21], [6.71, 3.12, 2.9], [10.41, 2.05, 10.26], [6.67, 8.0, 8.69], [6.33, 3.6, 5.79], [8.47, 4.55, 4.51], [2.21, 5.47, 2.7], [6.77, 4.81, 0.43], [4.57, 5.31, 5.3], [3.46, 6.57, 9.98], [8.74, 6.41, 9.65], [1.5, 3.27, 1.55], [4.07, 3.16, 3.35], [4.53, 0.86, 6.26], [2.16, 0.94, 1.25], [7.43, 5.61, 7.18], [6.06, 1.1, 4.22], [0.9, 8.2, 10.13], [7.56, 1.99, 0.8], [0.04, 10.27, 1.18], [5.22, 7.68, 1.14], [3.66, 10.4, 3.49], [2.39, 6.7, 5.18], [9.25, 2.14, 5.05]], "Ti": [[6.7, 1.15, 2.38], [2.99, 10.26, 7.27], [1.64, 9.89, 0.15], [10.27, 8.73, 6.46], [10.01, 6.96, 0.43], [7.95, 9.18, 9.58], [1.05, 1.92, 8.52], [5.62, 5.11, 6.9], [5.68, 2.08, 7.0], [5.14, 0.83, 9.89], [4.11, 7.2, 5.43], [1.45, 7.19, 3.42], [0.4, 1.53, 1.8], [8.38, 2.09, 9.68], [4.94, 10.08, 4.81], [1.14, 5.73, 6.38], [8.72, 6.27, 4.25], [0.75, 4.25, 3.19], [5.4, 4.11, 3.96], [0.35, 4.05, 0.13], [7.51, 5.11, 9.33], [1.89, 7.05, 8.89], [4.21, 9.36, 2.13]], "Zr": [[6.58, 7.59, 2.86], [3.5, 2.49, 1.48], [9.92, 9.43, 3.05], [7.34, 7.72, 6.7], [7.87, 0.54, 5.06], [4.79, 8.29, 9.48], [3.82, 6.14, 1.57], [0.59, 1.37, 5.49], [3.65, 4.29, 9.12], [8.12, 4.16, 1.8], [8.57, 3.54, 6.37]]}}, "density": {"method": "The volume that VASP's r²SCAN+rVV10 gave after the learned potential's quench.", "known_error": "It was 4% from the measured density (root mean square) in 45 oxide glasses and dense films.", "g_per_cm3": 4.58}, "thermal_conductivity": {"method": "Calculated by the harmonic theory of Allen and Feldman, in r²SCAN+rVV10 without spin, by our plane-wave PAW DFT code. That relaxed the cell's atoms again at its volume, to 0.003 eV/Å, and found its force constants by perturbation theory, at 500 eV and Γ. They were interpolated to 4×4×4 wavevectors, with the long-ranged forces of the Born charges. A mode's diffusivity sums its couplings to the others by the heat flux, and we gave that sum's delta function a Gaussian's standard deviation of 1.2 meV, which is four spacings of the lower half of the modes. The modes have Bose–Einstein statistics, and the structure is frozen at every temperature. Anharmonicity, the long free paths of sound waves, any electrons' heat and a film's interfaces are left out.", "known_error": "It usually reads low, and it failed its check on films. For about 55 bulk oxide glasses at room temperature, it gave a median 0.8 of the measured value, and 0.65 to 1.1 for eight in ten. About a quarter of those were measured as diffusivities, which we multiplied by our own heat capacities. For 19 oxide and nitride films the median was 0.8 too, but that range was 0.5 to 1.6, and it predicted the changes between one laboratory's films no better than assuming none. In–Zn and In–Ga–Zn oxides read 0.45 to 0.75, and no oxide of Hf or Zr could be checked. Other temperatures are nearly unchecked, and the cold values can be much lower still, as Si₃N₄'s was at 100 K.", "at_300_k_w_per_m_k": 1.17, "along_x_y_and_z_at_300_k_w_per_m_k": [1.08, 1.26, 1.15], "by_temperature_w_per_m_k": {"100 K": 0.505, "150 K": 0.755, "200 K": 0.94, "250 K": 1.07, "300 K": 1.17, "400 K": 1.28, "500 K": 1.35, "600 K": 1.39}}, "dielectric_response": {"method": "Perturbation theory in r²SCAN+rVV10 by our DFT code, on a shifted 2×2×2 mesh, with the ions' part from the harmonic modes at Γ. One soft mode can dominate that part in a cell.", "known_error": "These weren't themselves checked against measurements. In 356 oxide cells both constants were a median 2% above those of a method in VASP, whose static constant erred by about 25% against measured oxides. That one was 1.6 to 1.8 times too high for five of nine films with much La or Zr, and only 0.4 to 0.6 of the four highest measured constants, those of Nb₂O₅, SrTa₂O₆, LaLuO₃ and a bismuth borate.", "electronic_dielectric_constant": 5.46, "static_dielectric_constant": 28.9, "mean_born_charges_e": {"O": -2.63, "Ti": 5.17, "Zr": 5.46}}, "run_times": ["r²SCAN+rVV10 relaxation, perturbation theory with a field and Allen–Feldman sums in our DFT code (102 atoms): 638 s on 16 vCPUs (AMD EPYC)."]}